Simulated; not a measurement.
{"formula": "ScMg5In2", "space_group": "Amm2", "property": "surface energy and work function", "of": {"face": "(0 0 1)", "terminations": ["2 Mg, with MgIn at 1.08 Å beneath it as cut", "2 Mg, with In at 1.02 Å beneath it as cut"]}, "method": {"name": "r²SCAN on a slab", "program": "dft", "known_error": "In our r²SCAN tests, work functions were 0.2 eV too low on average and up to 0.7 (37 faces of 16 crystals), and five elements' mean surface energies within 21% of measurement; compounds' are untested."}, "notes": ["The surface stress is rough: in our test on one face of a metal, it went from 0.8 to 1.9 N/m with the mesh and the thickness.", "The cut breaks 19.3 Mg–Mg (3.06 to 3.25 Å), 12.8 Mg–In (3.18 to 3.21 Å) and 6.4 Sc–Mg (3.28 Å) bonds per nm², for the two new faces together.", "The slab's two sides differ, so its energy and stress are their means, and any pair of numbers is in the order of the terminations.", "The slab is bare and stoichiometric. A learned potential (PET-OMat) chose its cut and starting positions, from which r²SCAN relaxed it, with its middle held. A reconstruction may have been missed, and no other thickness was tried."], "structure": {"cell": {"a": 5.013, "b": 6.213, "c": 11.36}, "sites": [["Sc", "2a", 0, 0, 0], ["Mg", "2b", 0.5, 0, 0.3535], ["Mg", "4d", 0, 0.2464, 0.2555], ["Mg", "4e", 0.5, 0.2465, 0.1015], ["In", "2a", 0, 0, 0.512], ["In", "2b", 0.5, 0, 0.8481]], "relaxed_in": "r²SCAN", "starting_structure": "a calculated one from the Open Quantum Materials Database", "slab": {"atoms": 24, "thickness_A": 17.0, "surface_cell": {"a": 5.01, "b": 6.21, "gamma": 90.0}}}, "values": {"mean_surface_energy_J_per_m2": 0.75, "work_function_eV": [3.62, 3.66], "mean_tensile_surface_stress_averaged_over_directions_N_per_m": 1.0, "outer_atoms_move_out_from_slab_middle_A": [{"Mg": -0.06}, {"Mg": 0.01}]}, "ground_state": {"method": "r²SCAN", "program": "dft", "energy_above_hull_meV_per_atom": 38, "magnetic_order": "none"}, "run_times": {"this_property": ["The learned potential PET-OMat, first guess at the structure, which DFT may not use (8 atoms): 10 s on 4 vCPUs (AMD EPYC).", "The learned potential PET-OMat, screening and relaxations of candidate slabs, 3 runs (at most 112 atoms): from 35 s (1 face) to 2.6 min (12 faces) on 16 vCPUs, summing to 4.4 min.", "r²SCAN relaxation in a fixed cell, 4 runs (24 atoms, cell with vacuum, 4 steps): from 19 s to 54 s (both of those: 48 k-points) on 16 vCPUs, summing to 2.1 min.", "r²SCAN single point, 7 runs: from 16 s to 48 s (both of those: 24 atoms, 99 k-points, cell with vacuum) on 16 vCPUs, summing to 3.8 min.", "Together these used 2.7 vCPU-hours.", "These runs were for 4 cuts of its faces together."]}}